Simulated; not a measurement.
{"formula": "C7H6ClN3", "space_group": "P2_1/c", "property": "spin–orbit splittings at the band edges", "method": {"name": "r²SCAN with spin–orbit coupling", "program": "dft", "known_error": "In our tests on 11 semiconductors with no atom heavier than tellurium, r²SCAN's split-off energies were typically 5% under the measured ones (in Carrier and Wei, arXiv:cond-mat/0403409), while its gaps are usually too narrow, and its spin splittings have had only one test against measurement (Sakano et al., arXiv:1205.3005)."}, "notes": ["The bands, and so the gap, were made self-consistent with spin–orbit coupling, with no atom moved.", "The crystal has an inversion, which with time reversal keeps every level twofold, so no band's spins are split.", "Coordinates of k are in the reciprocal axes of the conventional cell.", "The remaining notes are on the crystal's structure and ground state.", "In a crystal of molecules, the gap in r²SCAN+rVV10 was typically 35 to 45% narrower than by G₀W₀ in our tests."], "values": {"r²SCAN_gap_without_the_coupling_eV": 3.1, "r²SCAN_gap_with_the_coupling_eV": 3.1, "valence_top_at": "zone-boundary point k = (0.5, 0, 0)", "conduction_bottom_at": "zone-boundary point k = (0.5, 0, 0)", "valence_spin_splitting_meV": 0, "valence_spin_splitting_coefficient_α_eV_Å": 0, "conduction_spin_splitting_meV": 0, "conduction_spin_splitting_coefficient_α_eV_Å": 0}, "structure": {"cell": {"a": 7.176, "b": 9.469, "c": 10.776, "beta": 108.17}, "sites": [["C", "4e", 0.0749, 0.1767, 0.4573], ["C", "4e", 0.2091, 0.0776, 1.0009], ["C", "4e", 0.227, 0.5272, 0.4133], ["C", "4e", 0.2715, 0.0584, 0.1357], ["C", "4e", 0.3075, 0.6589, 0.4586], ["C", "4e", 0.3538, 0.5718, 0.6789], ["C", "4e", 0.3706, 0.679, 0.5923], ["H", "4e", 0.0429, 0.6302, 0.1216], ["H", "4e", 0.0421, 0.1809, 0.5492], ["H", "4e", 0.2548, 0.1394, 0.2025], ["H", "4e", 0.318, 0.7412, 0.3914], ["H", "4e", 0.408, 0.5913, 0.783], ["H", "4e", 0.434, 0.7204, 0.1318], ["N", "4e", 0.0931, 0.1528, 0.7944], ["N", "4e", 0.1223, 0.1872, 0.922], ["N", "4e", 0.1537, 0.0256, 0.7886], ["Cl", "4e", 0.2815, 0.0561, 0.4836]], "relaxed_in": "r²SCAN+rVV10", "starting_structure": "a measured one from the Crystallography Open Database"}, "ground_state": {"method": "r²SCAN+rVV10", "program": "dft", "energy_above_hull_meV_per_atom": 340, "magnetic_order": "none"}, "notes_on_the_results": {"notes": ["Without the coupling, neither edge is a threefold level that lies clear of the other bands, so no split-off energy is given.", "The remaining notes are on the crystal's structure and ground state.", "Its volume ends 7% smaller than in the measured structure from which it began. The calculation leaves out thermal and zero-point expansion."]}, "run_times": {"this_property": ["r²SCAN single point, 2 runs (68 atoms): 17 s (20 k-points) and 26 s (60 k-points) on 16 vCPUs (Intel Xeon).", "r²SCAN single point with band energies, 3 runs (68 atoms, 20 k-points): from 21 s (bands at 10 k-points) to 45 s (bands at 63 k-points) on 16 vCPUs (Intel Xeon), summing to 95 s.", "r²SCAN+SOC single point with band energies (68 atoms, 20 k-points, with a search for the band edges over many further k-points): 42 s on 16 vCPUs (Intel Xeon).", "Together these used 48 vCPU-minutes."]}}